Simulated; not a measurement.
{"material": "amorphous Zn₀.₉Mg₀.₁O₁ on GaN", "family": "amorphous insulators on GaN and silicon carbide", "design": {"channel": "GaN", "host": "Zn", "guest": "Mg", "share": 0.1, "nitrogen": 0}, "what": "one periodic stack of amorphous Zn₀.₉Mg₀.₁O₁ and GaN(0001), with two interfaces", "formula": "Ga120Mg7Zn66H18N120O82", "method": "Quenched from the melt with the learned potential PET-MAD, and partly relaxed in r²SCAN with the channel's inner planes held. The barriers use this stack's line-up, HSE06 edges for the channel, and dielectric-dependent PBE0 edges for the vibrating glass. The channel is two mirrored halves, whose backs are capped with hydrogen and face each other across a gap.", "check_against_measurements": {"summary": "Barriers for holes were compared with 18 photoemission values from three groups, mostly of simple oxides on GaN. A change of insulator within one group's values was 0.63 eV off, against 1.03 eV for predicting no change, but among the metal oxides alone it was hardly better than predicting no change. Barriers for electrons failed the same check (1.6 eV off, no better than no change), and oxynitrides, the interface's own dipole and the other properties are unchecked.", "properties": {"barrier for holes": {"bar": "missed, with an error in a change of 0.63 eV, where 0.5 was allowed and predicting no change gives 1.03", "least_change_taken_as_resolved": "0.65 eV"}}, "failed": {"barrier for electrons": "an error in a change of 1.63 eV, against a bar of 0.50 and 1.60 for predicting no change"}}, "known_limit": "Against 12 measured cases on GaN and SiC, ten of this method's conduction edges were within about 0.8 eV, as often high as low. MgO's was about 3 eV too low, and that of an oxide of Al and Ti 1.5 eV too high. So a change in the barrier for electrons between insulators was no better than predicting none.", "caveats": ["By our own rule, a cell is partly crystallised if its cations' strongest Bragg peak is over half a perfect crystal's. Glassy ones have 0.15 to 0.4 of it, and some lie between.", "The hybrid's gaps of these glasses can miss those of real films by about 2 eV either way. Silica's is 9.9 eV against a measured 8.9 (Afanas'ev and Stesmans, 2000), and MgO's barriers on GaN are 2.3 eV for holes and 0.1 for electrons, against a measured 1.2 and 2.8 (Supardan and colleagues, 2019)."], "against_photoemission": "This very pair wasn't compared. In the check's ZnO on GaN, the barrier for holes is 0.71 eV below one group's measured value. This design may miss by another amount.", "quench_ps": 14.4, "partly_crystallised": false, "strongest_bragg_peak_of_the_cations": 0.361, "barriers_ev": {"electrons": -0.402, "holes": 0.312}, "r2scan_gap_at_one_k_point_ev": 1.471, "largest_force_left_ev_angstrom": 0.076, "structure_from_learned_potential": {"lattice_angstrom": [[9.567, 5.524, 0.0], [-9.567, 5.524, 0.0], [0.0, 0.0, 49.007]], "sites_fractional": [["Ga", 0.997, 0.5016, 0.5723], ["Ga", 0.1645, 0.8308, 0.5726], ["Ga", 0.0041, 0.005, 0.5717], ["Ga", 0.1707, 0.3349, 0.5725], ["Ga", 0.3326, 0.669, 0.5722], ["Ga", 0.3329, 0.1696, 0.572], ["Ga", 0.5034, 0.5035, 0.572], ["Ga", 0.664, 0.834, 0.5716], ["Ga", 0.4981, 0.0029, 0.5726], ["Ga", 0.6664, 0.335, 0.5726], ["Ga", 0.8353, 0.6728, 0.5714], ["Ga", 0.8358, 0.1685, 0.5736], ["N", 0.1645, 0.6654, 0.5593], ["N", 0.3312, 0.0004, 0.5598], ["N", 0.1687, 0.1701, 0.5585], ["N", 0.3353, 0.5031, 0.5595], ["N", 0.4983, 0.8369, 0.5593], ["N", 0.5009, 0.3347, 0.5593], ["N", 0.6676, 0.6701, 0.5587], ["N", 0.8337, 0.0023, 0.5599], ["N", 0.6686, 0.168, 0.5604], ["N", 0.8315, 0.5018, 0.5593], ["N", 0.003, 0.8378, 0.5589], ["N", 0.001, 0.3348, 0.5604], ["Ga", 0.1664, 0.6665, 0.5195], ["Ga", 0.3329, 0.9999, 0.5197], ["Ga", 0.1671, 0.1672, 0.5191], ["Ga", 0.3336, 0.5003, 0.5196], ["Ga", 0.4996, 0.8338, 0.5195], ["Ga", 0.5002, 0.3335, 0.5195], ["Ga", 0.6667, 0.667, 0.5192], ["Ga", 0.8335, 0.0005, 0.5197], ["Ga", 0.6672, 0.1668, 0.5199], ["Ga", 0.833, 0.5001, 0.5195], ["Ga", 0.0007, 0.8341, 0.5193], ["Ga", 0.0002, 0.3334, 0.52], ["N", 0.0, 0.5, 0.5065], ["N", 0.1667, 0.8333, 0.5065], ["N", 0.0, 0.0, 0.5065], ["N", 0.1667, 0.3333, 0.5065], ["N", 0.3333, 0.6667, 0.5065], ["N", 0.3333, 0.1667, 0.5065], ["N", 0.5, 0.5, 0.5065], ["N", 0.6667, 0.8333, 0.5065], ["N", 0.5, 0.0, 0.5065], ["N", 0.6667, 0.3333, 0.5065], ["N", 0.8333, 0.6667, 0.5065], ["N", 0.8333, 0.1667, 0.5065], ["Ga", 0.0, 0.5, 0.4665], ["Ga", 0.1667, 0.8333, 0.4665], ["Ga", 0.0, 0.0, 0.4665], ["Ga", 0.1667, 0.3333, 0.4665], ["Ga", 0.3333, 0.6667, 0.4665], ["Ga", 0.3333, 0.1667, 0.4665], ["Ga", 0.5, 0.5, 0.4665], ["Ga", 0.6667, 0.8333, 0.4665], ["Ga", 0.5, 0.0, 0.4665], ["Ga", 0.6667, 0.3333, 0.4665], ["Ga", 0.8333, 0.6667, 0.4665], ["Ga", 0.8333, 0.1667, 0.4665], ["N", 0.1667, 0.6667, 0.4535], ["N", 0.3333, 1.0, 0.4535], ["N", 0.1667, 0.1667, 0.4535], ["N", 0.3333, 0.5, 0.4535], ["N", 0.5, 0.8333, 0.4535], ["N", 0.5, 0.3333, 0.4535], ["N", 0.6667, 0.6667, 0.4535], ["N", 0.8333, 1.0, 0.4535], ["N", 0.6667, 0.1667, 0.4535], ["N", 0.8333, 0.5, 0.4535], ["N", 0.0, 0.8333, 0.4535], ["N", 1.0, 0.3333, 0.4535], ["Ga", 0.1667, 0.6667, 0.4135], ["Ga", 0.3333, 1.0, 0.4135], ["Ga", 0.1667, 0.1667, 0.4135], ["Ga", 0.3333, 0.5, 0.4135], ["Ga", 0.5, 0.8333, 0.4135], ["Ga", 0.5, 0.3333, 0.4135], ["Ga", 0.6667, 0.6667, 0.4135], ["Ga", 0.8333, 1.0, 0.4135], ["Ga", 0.6667, 0.1667, 0.4135], ["Ga", 0.8333, 0.5, 0.4135], ["Ga", 0.0, 0.8333, 0.4135], ["Ga", 1.0, 0.3333, 0.4135], ["N", 0.0, 0.5, 0.4005], ["N", 0.1667, 0.8333, 0.4005], ["N", 0.0, 0.0, 0.4005], ["N", 0.1667, 0.3333, 0.4005], ["N", 0.3333, 0.6667, 0.4005], ["N", 0.3333, 0.1667, 0.4005], ["N", 0.5, 0.5, 0.4005], ["N", 0.6667, 0.8333, 0.4005], ["N", 0.5, 0.0, 0.4005], ["N", 0.6667, 0.3333, 0.4005], ["N", 0.8333, 0.6667, 0.4005], ["N", 0.8333, 0.1667, 0.4005], ["Ga", 0.0, 0.5, 0.3605], ["Ga", 0.1667, 0.8333, 0.3605], ["Ga", 0.0, 0.0, 0.3605], ["Ga", 0.1667, 0.3333, 0.3605], ["Ga", 0.3333, 0.6667, 0.3605], ["Ga", 0.3333, 0.1667, 0.3605], ["Ga", 0.5, 0.5, 0.3605], ["Ga", 0.6667, 0.8333, 0.3605], ["Ga", 0.5, 0.0, 0.3605], ["Ga", 0.6667, 0.3333, 0.3605], ["Ga", 0.8333, 0.6667, 0.3605], ["Ga", 0.8333, 0.1667, 0.3605], ["N", 0.1667, 0.6667, 0.3475], ["N", 0.3333, 1.0, 0.3475], ["N", 0.1667, 0.1667, 0.3475], ["N", 0.3333, 0.5, 0.3475], ["N", 0.5, 0.8333, 0.3475], ["N", 0.5, 0.3333, 0.3475], ["N", 0.6667, 0.6667, 0.3475], ["N", 0.8333, 1.0, 0.3475], ["N", 0.6667, 0.1667, 0.3475], ["N", 0.8333, 0.5, 0.3475], ["N", 0.0, 0.8333, 0.3475], ["N", 1.0, 0.3333, 0.3475], ["H", 0.3333, 1.0, 0.3267], ["H", 0.1667, 0.1667, 0.3267], ["H", 0.3333, 0.5, 0.3267], ["H", 0.5, 0.8333, 0.3267], ["H", 0.6667, 0.6667, 0.3267], ["H", 0.6667, 0.1667, 0.3267], ["H", 0.8333, 0.5, 0.3267], ["H", 0.0, 0.8333, 0.3267], ["H", 1.0, 0.3333, 0.3267], ["Ga", 0.9985, 0.4947, 0.0007], ["Ga", 0.1632, 0.8262, 0.0006], ["Ga", 0.9994, 0.9942, 1.0], ["Ga", 0.1661, 0.3275, 0.0001], ["Ga", 0.3299, 0.6597, 0.0009], ["Ga", 0.335, 0.1609, 1.0], ["Ga", 0.499, 0.4927, 0.001], ["Ga", 0.6651, 0.8282, 0.0011], ["Ga", 0.4983, 0.9958, 1.0], ["Ga", 0.6678, 0.3316, 0.0012], ["Ga", 0.8327, 0.661, 0.0006], ["Ga", 0.832, 0.164, 0.999], ["N", 0.165, 0.6616, 0.0135], ["N", 0.3315, 0.9938, 0.0129], ["N", 0.1674, 0.1614, 0.0125], ["N", 0.3308, 0.4943, 0.0135], ["N", 0.4975, 0.8288, 0.0128], ["N", 0.4982, 0.3266, 0.0137], ["N", 0.6655, 0.6619, 0.0133], ["N", 0.8331, 0.9972, 0.0125], ["N", 0.6654, 0.1607, 0.013], ["N", 0.8344, 0.4969, 0.014], ["N", 0.9996, 0.8302, 0.0136], ["N", 0.999, 0.3276, 0.0128], ["Ga", 0.1664, 0.6661, 0.0532], ["Ga", 0.3333, 0.9994, 0.0529], ["Ga", 0.167, 0.1661, 0.0527], ["Ga", 0.3329, 0.4992, 0.0531], ["Ga", 0.4997, 0.833, 0.053], ["Ga", 0.4997, 0.3324, 0.0532], ["Ga", 0.6668, 0.666, 0.0531], ["Ga", 0.8337, 0.0002, 0.0527], ["Ga", 0.6668, 0.1657, 0.0528], ["Ga", 0.8337, 0.4999, 0.0533], ["Ga", 0.0, 0.8332, 0.0531], ["Ga", 0.9998, 0.3324, 0.0528], ["N", 0.0, 0.5, 0.0661], ["N", 0.1667, 0.8333, 0.0661], ["N", 0.0, 0.0, 0.0661], ["N", 0.1667, 0.3333, 0.0661], ["N", 0.3333, 0.6667, 0.0661], ["N", 0.3333, 0.1667, 0.0661], ["N", 0.5, 0.5, 0.0661], ["N", 0.6667, 0.8333, 0.0661], ["N", 0.5, 0.0, 0.0661], ["N", 0.6667, 0.3333, 0.0661], ["N", 0.8333, 0.6667, 0.0661], ["N", 0.8333, 0.1667, 0.0661], ["Ga", 0.0, 0.5, 0.106], ["Ga", 0.1667, 0.8333, 0.106], ["Ga", 0.0, 0.0, 0.106], ["Ga", 0.1667, 0.3333, 0.106], ["Ga", 0.3333, 0.6667, 0.106], ["Ga", 0.3333, 0.1667, 0.106], ["Ga", 0.5, 0.5, 0.106], ["Ga", 0.6667, 0.8333, 0.106], ["Ga", 0.5, 0.0, 0.106], ["Ga", 0.6667, 0.3333, 0.106], ["Ga", 0.8333, 0.6667, 0.106], ["Ga", 0.8333, 0.1667, 0.106], ["N", 0.1667, 0.6667, 0.1191], ["N", 0.3333, 1.0, 0.1191], ["N", 0.1667, 0.1667, 0.1191], ["N", 0.3333, 0.5, 0.1191], ["N", 0.5, 0.8333, 0.1191], ["N", 0.5, 0.3333, 0.1191], ["N", 0.6667, 0.6667, 0.1191], ["N", 0.8333, 1.0, 0.1191], ["N", 0.6667, 0.1667, 0.1191], ["N", 0.8333, 0.5, 0.1191], ["N", 0.0, 0.8333, 0.1191], ["N", 1.0, 0.3333, 0.1191], ["Ga", 0.1667, 0.6667, 0.159], ["Ga", 0.3333, 1.0, 0.159], ["Ga", 0.1667, 0.1667, 0.159], ["Ga", 0.3333, 0.5, 0.159], ["Ga", 0.5, 0.8333, 0.159], ["Ga", 0.5, 0.3333, 0.159], ["Ga", 0.6667, 0.6667, 0.159], ["Ga", 0.8333, 1.0, 0.159], ["Ga", 0.6667, 0.1667, 0.159], ["Ga", 0.8333, 0.5, 0.159], ["Ga", 0.0, 0.8333, 0.159], ["Ga", 1.0, 0.3333, 0.159], ["N", 0.0, 0.5, 0.172], ["N", 0.1667, 0.8333, 0.172], ["N", 0.0, 0.0, 0.172], ["N", 0.1667, 0.3333, 0.172], ["N", 0.3333, 0.6667, 0.172], ["N", 0.3333, 0.1667, 0.172], ["N", 0.5, 0.5, 0.172], ["N", 0.6667, 0.8333, 0.172], ["N", 0.5, 0.0, 0.172], ["N", 0.6667, 0.3333, 0.172], ["N", 0.8333, 0.6667, 0.172], ["N", 0.8333, 0.1667, 0.172], ["Ga", 0.0, 0.5, 0.212], ["Ga", 0.1667, 0.8333, 0.212], ["Ga", 0.0, 0.0, 0.212], ["Ga", 0.1667, 0.3333, 0.212], ["Ga", 0.3333, 0.6667, 0.212], ["Ga", 0.3333, 0.1667, 0.212], ["Ga", 0.5, 0.5, 0.212], ["Ga", 0.6667, 0.8333, 0.212], ["Ga", 0.5, 0.0, 0.212], ["Ga", 0.6667, 0.3333, 0.212], ["Ga", 0.8333, 0.6667, 0.212], ["Ga", 0.8333, 0.1667, 0.212], ["N", 0.1667, 0.6667, 0.225], ["N", 0.3333, 1.0, 0.225], ["N", 0.1667, 0.1667, 0.225], ["N", 0.3333, 0.5, 0.225], ["N", 0.5, 0.8333, 0.225], ["N", 0.5, 0.3333, 0.225], ["N", 0.6667, 0.6667, 0.225], ["N", 0.8333, 1.0, 0.225], ["N", 0.6667, 0.1667, 0.225], ["N", 0.8333, 0.5, 0.225], ["N", 0.0, 0.8333, 0.225], ["N", 1.0, 0.3333, 0.225], ["H", 0.3333, 1.0, 0.2459], ["H", 0.1667, 0.1667, 0.2459], ["H", 0.3333, 0.5, 0.2459], ["H", 0.5, 0.8333, 0.2459], ["H", 0.6667, 0.6667, 0.2459], ["H", 0.6667, 0.1667, 0.2459], ["H", 0.8333, 0.5, 0.2459], ["H", 0.0, 0.8333, 0.2459], ["H", 1.0, 0.3333, 0.2459], ["O", 0.5098, 0.8825, 0.6636], ["O", 0.7566, 0.4598, 0.7069], ["Zn", 0.495, 0.8409, 0.6261], ["O", 0.3006, 0.273, 0.9091], ["O", 0.4854, 0.4827, 0.964], ["Zn", 0.9883, 0.6552, 0.9442], ["Zn", 0.7307, 0.5615, 0.7892], ["Mg", 0.7671, 0.422, 0.8889], ["Zn", 0.2745, 0.7533, 0.831], ["O", 0.8982, 0.6989, 0.8118], ["Zn", 0.8345, 0.3478, 0.7162], ["Zn", 0.7915, 0.7611, 0.8343], ["Zn", 0.6655, 0.23, 0.7693], ["Mg", 0.4603, 0.4068, 0.7489], ["Zn", 0.1722, 0.1651, 0.6325], ["O", 0.9537, 0.8114, 0.7066], ["O", 0.4564, 0.5997, 0.9117], ["Zn", 0.8284, 0.3556, 0.9423], ["O", 0.1359, 0.6986, 0.8615], ["O", 0.814, 0.4286, 0.8483], ["Zn", 0.3331, 0.0659, 0.7425], ["O", 0.6808, 0.1829, 0.6672], ["Zn", 0.0031, 0.854, 0.6295], ["O", 0.9257, 0.5313, 0.9127], ["Zn", 0.0148, 0.2226, 0.6902], ["O", 0.1886, 0.3843, 0.7928], ["Zn", 0.3206, 0.2138, 0.6898], ["Mg", 0.9943, 0.1514, 0.9441], ["O", 0.6732, 0.3316, 0.9645], ["O", 0.0032, 0.4912, 0.9627], ["Mg", 0.0254, 0.9877, 0.7286], ["O", 0.6739, 0.2507, 0.9135], ["O", 0.4137, 0.4001, 0.7102], ["O", 0.0784, 0.6958, 0.6714], ["Zn", 0.2995, 0.4338, 0.894], ["O", 0.1581, 0.4977, 0.65], ["Zn", 0.167, 0.3267, 0.8297], ["Zn", 0.6673, 0.9971, 0.9463], ["Zn", 0.4964, 0.6481, 0.9496], ["Zn", 0.806, 0.0531, 0.7828], ["O", 0.7534, 0.9108, 0.813], ["Zn", 0.8884, 0.6309, 0.6881], ["O", 0.9018, 0.041, 0.7059], ["Zn", 0.9362, 0.0529, 0.8338], ["Zn", 0.1435, 0.2043, 0.7779], ["O", 0.4638, 0.5685, 0.6586], ["Zn", 0.4472, 0.2331, 0.7919], ["Zn", 0.6676, 0.343, 0.6748], ["Zn", 0.4323, 0.2523, 0.888], ["O", 0.7541, 0.7258, 0.7695], ["Zn", 0.3259, 0.82, 0.9457], ["O", 0.334, 0.174, 0.6099], ["Zn", 0.3148, 0.9986, 0.6263], ["O", 0.2896, 0.7608, 0.9083], ["Zn", 0.1936, 0.002, 0.8102], ["O", 0.1239, 0.6281, 0.8054], ["O", 0.0114, 0.0202, 0.6093], ["Zn", 0.9851, 0.9312, 0.894], ["O", 0.1617, 0.8179, 0.9624], ["O", 0.6547, 0.8351, 0.6094], ["O", 0.3246, 0.6519, 0.9624], ["O", 0.6134, 0.9438, 0.9092], ["Zn", 0.8236, 0.5141, 0.6253], ["O", 0.1783, 0.3339, 0.6104], ["O", 0.4796, 0.3015, 0.6651], ["O", 0.4354, 0.7296, 0.8159], ["O", 0.1311, 0.9107, 0.7725], ["O", 0.1171, 0.1187, 0.8167], ["O", 0.9716, 0.2369, 0.8477], ["O", 0.4933, 0.9918, 0.9609], ["Zn", 0.5985, 0.0895, 0.89], ["Zn", 0.2406, 0.8819, 0.8844], ["O", 0.8335, 0.1622, 0.9604], ["Zn", 0.831, 0.9894, 0.6249], ["Zn", 0.676, 0.6728, 0.6305], ["O", 0.318, 0.2254, 0.7642], ["O", 0.6189, 0.5923, 0.8233], ["Zn", 0.1214, 0.5584, 0.6858], ["O", 0.8457, 0.6696, 0.9636], ["Zn", 0.5356, 0.0309, 0.6877], ["O", 0.8447, 0.6854, 0.6088], ["O", 0.4917, 0.011, 0.6113], ["O", 0.9408, 0.085, 0.9065], ["O", 0.6597, 0.8249, 0.9627], ["Zn", 0.1598, 0.4809, 0.946], ["O", 0.0051, 0.3777, 0.7024], ["Zn", 0.1696, 0.9888, 0.9453], ["O", 0.476, 0.5902, 0.7598], ["Zn", 0.6543, 0.7237, 0.7382], ["O", 0.3398, 0.1505, 0.961], ["O", 0.6013, 0.4418, 0.8814], ["O", 0.6173, 0.3884, 0.772], ["O", 0.1599, 0.8192, 0.6106], ["O", 0.4813, 0.2593, 0.8297], ["Zn", 0.8239, 0.8557, 0.687], ["O", 0.8419, 0.1704, 0.6134], ["O", 0.9641, 0.044, 0.7639], ["O", 0.575, 0.7681, 0.8656], ["O", 0.1611, 0.3148, 0.9616], ["Mg", 0.5716, 0.5107, 0.6838], ["O", 0.7312, 0.185, 0.7362], ["O", 0.305, 0.6054, 0.7015], ["O", 0.639, 0.0816, 0.8506], ["O", 0.7845, 0.7772, 0.9096], ["Zn", 0.1051, 0.589, 0.8942], ["O", 0.2987, 0.9371, 0.8278], ["Zn", 0.6317, 0.435, 0.8405], ["O", 0.3101, 0.7311, 0.7622], ["O", 0.1738, 0.2497, 0.6695], ["O", 0.4211, 0.9747, 0.718], ["Zn", 0.5273, 0.1793, 0.9456], ["Zn", 0.1685, 0.7649, 0.7769], ["O", 0.9997, 0.9912, 0.9614], ["Zn", 0.0092, 0.2514, 0.8858], ["Zn", 0.0208, 0.3511, 0.6263], ["Zn", 0.8242, 0.8137, 0.9475], ["Mg", 0.4577, 0.7626, 0.8961], ["Zn", 0.8076, 0.2563, 0.8329], ["Zn", 0.6663, 0.1661, 0.6284], ["Zn", 0.9794, 0.6022, 0.8326], ["Zn", 0.297, 0.4419, 0.6832], ["Zn", 0.7751, 0.045, 0.731], ["Zn", 0.4758, 0.9261, 0.7523], ["O", 0.6416, 0.8999, 0.7568], ["O", 0.6648, 0.3321, 0.611], ["Zn", 0.2631, 0.5768, 0.7904], ["Zn", 0.6257, 0.6104, 0.8971], ["Zn", 0.3348, 0.5128, 0.6276], ["O", 0.333, 0.6771, 0.6101], ["O", 0.9807, 0.4968, 0.6105], ["Zn", 0.3404, 0.3223, 0.9464], ["Zn", 0.468, 0.0889, 0.8412], ["Zn", 0.463, 0.5993, 0.8413], ["Zn", 0.3525, 0.6208, 0.7377], ["O", 0.7386, 0.5468, 0.6575], ["Zn", 0.7496, 0.914, 0.8889], ["O", 0.121, 0.9073, 0.9101], ["Zn", 0.6027, 0.903, 0.8363], ["Zn", 0.4863, 0.7255, 0.6819], ["O", 0.463, 0.0782, 0.7721], ["O", 0.64, 0.7115, 0.7007], ["O", 0.412, 0.0712, 0.8822], ["O", 0.832, 0.8508, 0.649], ["Zn", 0.1415, 0.8905, 0.6864], ["Mg", 0.5939, 0.7444, 0.7884], ["Zn", 0.4958, 0.3393, 0.6267], ["O", 0.5125, 0.5077, 0.6096], ["Zn", 0.9389, 0.8543, 0.7801], ["O", 0.7781, 0.1986, 0.7959], ["O", 0.2116, 0.0548, 0.7126], ["O", 0.8846, 0.9077, 0.8607], ["Zn", 0.1521, 0.6572, 0.631], ["O", 0.1769, 0.9926, 0.652], ["O", 0.1198, 0.4238, 0.9069], ["O", 0.2995, 0.4492, 0.8555]]}, "structure_after_r2scan": {"lattice_angstrom": [[9.567, 5.524, 0.0], [-9.567, 5.524, 0.0], [0.0, 0.0, 49.007]], "sites_fractional": [["Ga", 0.9975, 0.5027, 0.5726], ["Ga", 0.1651, 0.8319, 0.5727], ["Ga", 0.0051, 0.0061, 0.5719], ["Ga", 0.1716, 0.3361, 0.5725], ["Ga", 0.3335, 0.6703, 0.5723], ["Ga", 0.334, 0.1709, 0.572], ["Ga", 0.5039, 0.5041, 0.5722], ["Ga", 0.665, 0.8348, 0.5718], ["Ga", 0.4991, 0.0044, 0.5727], ["Ga", 0.6674, 0.3364, 0.5727], ["Ga", 0.8357, 0.6739, 0.5717], ["Ga", 0.837, 0.1695, 0.5737], ["N", 0.1653, 0.6664, 0.5593], ["N", 0.3321, 0.0016, 0.5598], ["N", 0.1696, 0.1712, 0.5585], ["N", 0.3362, 0.5045, 0.5595], ["N", 0.4995, 0.8382, 0.5593], ["N", 0.502, 0.3358, 0.5592], ["N", 0.6681, 0.6709, 0.5588], ["N", 0.8346, 0.0032, 0.5599], ["N", 0.6699, 0.1694, 0.5604], ["N", 0.8324, 0.5034, 0.5593], ["N", 0.0034, 0.8386, 0.559], ["N", 0.0018, 0.3362, 0.5604], ["Ga", 0.1665, 0.6666, 0.5196], ["Ga", 0.333, 0.0, 0.5198], ["Ga", 0.1672, 0.1674, 0.5193], ["Ga", 0.3337, 0.5006, 0.5198], ["Ga", 0.4998, 0.834, 0.5196], ["Ga", 0.5004, 0.3337, 0.5196], ["Ga", 0.6668, 0.6671, 0.5194], ["Ga", 0.8335, 0.0006, 0.5199], ["Ga", 0.6673, 0.167, 0.52], ["Ga", 0.8331, 0.5004, 0.5196], ["Ga", 0.0007, 0.8342, 0.5195], ["Ga", 0.0003, 0.3336, 0.5201], ["N", 0.0, 0.5, 0.5065], ["N", 0.1667, 0.8333, 0.5065], ["N", 0.0, 0.0, 0.5065], ["N", 0.1667, 0.3333, 0.5065], ["N", 0.3333, 0.6667, 0.5065], ["N", 0.3333, 0.1667, 0.5065], ["N", 0.5, 0.5, 0.5065], ["N", 0.6667, 0.8333, 0.5065], ["N", 0.5, 0.0, 0.5065], ["N", 0.6667, 0.3333, 0.5065], ["N", 0.8333, 0.6667, 0.5065], ["N", 0.8333, 0.1667, 0.5065], ["Ga", 0.0, 0.5, 0.4665], ["Ga", 0.1667, 0.8333, 0.4665], ["Ga", 0.0, 0.0, 0.4665], ["Ga", 0.1667, 0.3333, 0.4665], ["Ga", 0.3333, 0.6667, 0.4665], ["Ga", 0.3333, 0.1667, 0.4665], ["Ga", 0.5, 0.5, 0.4665], ["Ga", 0.6667, 0.8333, 0.4665], ["Ga", 0.5, 0.0, 0.4665], ["Ga", 0.6667, 0.3333, 0.4665], ["Ga", 0.8333, 0.6667, 0.4665], ["Ga", 0.8333, 0.1667, 0.4665], ["N", 0.1667, 0.6667, 0.4535], ["N", 0.3333, 1.0, 0.4535], ["N", 0.1667, 0.1667, 0.4535], ["N", 0.3333, 0.5, 0.4535], ["N", 0.5, 0.8333, 0.4535], ["N", 0.5, 0.3333, 0.4535], ["N", 0.6667, 0.6667, 0.4535], ["N", 0.8333, 1.0, 0.4535], ["N", 0.6667, 0.1667, 0.4535], ["N", 0.8333, 0.5, 0.4535], ["N", 0.0, 0.8333, 0.4535], ["N", 1.0, 0.3333, 0.4535], ["Ga", 0.1667, 0.6667, 0.4135], ["Ga", 0.3333, 1.0, 0.4135], ["Ga", 0.1667, 0.1667, 0.4135], ["Ga", 0.3333, 0.5, 0.4135], ["Ga", 0.5, 0.8333, 0.4135], ["Ga", 0.5, 0.3333, 0.4135], ["Ga", 0.6667, 0.6667, 0.4135], ["Ga", 0.8333, 1.0, 0.4135], ["Ga", 0.6667, 0.1667, 0.4135], ["Ga", 0.8333, 0.5, 0.4135], ["Ga", 0.0, 0.8333, 0.4135], ["Ga", 1.0, 0.3333, 0.4135], ["N", 0.0, 0.5, 0.4005], ["N", 0.1667, 0.8333, 0.4005], ["N", 0.0, 0.0, 0.4005], ["N", 0.1667, 0.3333, 0.4005], ["N", 0.3333, 0.6667, 0.4005], ["N", 0.3333, 0.1667, 0.4005], ["N", 0.5, 0.5, 0.4005], ["N", 0.6667, 0.8333, 0.4005], ["N", 0.5, 0.0, 0.4005], ["N", 0.6667, 0.3333, 0.4005], ["N", 0.8333, 0.6667, 0.4005], ["N", 0.8333, 0.1667, 0.4005], ["Ga", 0.0, 0.5, 0.3605], ["Ga", 0.1667, 0.8333, 0.3605], ["Ga", 0.0, 0.0, 0.3605], ["Ga", 0.1667, 0.3333, 0.3605], ["Ga", 0.3333, 0.6667, 0.3605], ["Ga", 0.3333, 0.1667, 0.3605], ["Ga", 0.5, 0.5, 0.3605], ["Ga", 0.6667, 0.8333, 0.3605], ["Ga", 0.5, 0.0, 0.3605], ["Ga", 0.6667, 0.3333, 0.3605], ["Ga", 0.8333, 0.6667, 0.3605], ["Ga", 0.8333, 0.1667, 0.3605], ["N", 0.1667, 0.6667, 0.3475], ["N", 0.3333, 1.0, 0.3475], ["N", 0.1667, 0.1667, 0.3475], ["N", 0.3333, 0.5, 0.3475], ["N", 0.5, 0.8333, 0.3475], ["N", 0.5, 0.3333, 0.3475], ["N", 0.6667, 0.6667, 0.3475], ["N", 0.8333, 1.0, 0.3475], ["N", 0.6667, 0.1667, 0.3475], ["N", 0.8333, 0.5, 0.3475], ["N", 0.0, 0.8333, 0.3475], ["N", 1.0, 0.3333, 0.3475], ["H", 0.3333, 1.0, 0.3267], ["H", 0.1667, 0.1667, 0.3267], ["H", 0.3333, 0.5, 0.3267], ["H", 0.5, 0.8333, 0.3267], ["H", 0.6667, 0.6667, 0.3267], ["H", 0.6667, 0.1667, 0.3267], ["H", 0.8333, 0.5, 0.3267], ["H", 0.0, 0.8333, 0.3267], ["H", 1.0, 0.3333, 0.3267], ["Ga", 0.9984, 0.4965, 0.0004], ["Ga", 0.163, 0.828, 0.0004], ["Ga", 0.9992, 0.9962, 0.9998], ["Ga", 0.1659, 0.3296, 0.9998], ["Ga", 0.3298, 0.6616, 0.0007], ["Ga", 0.3348, 0.1627, 0.9995], ["Ga", 0.499, 0.4944, 0.0005], ["Ga", 0.665, 0.8301, 0.0009], ["Ga", 0.498, 0.9976, 0.9998], ["Ga", 0.6677, 0.3332, 0.001], ["Ga", 0.8327, 0.6629, 0.0001], ["Ga", 0.8317, 0.1657, 0.999], ["N", 0.1649, 0.6633, 0.0134], ["N", 0.3314, 0.9957, 0.0128], ["N", 0.1675, 0.1634, 0.0123], ["N", 0.331, 0.496, 0.0133], ["N", 0.4975, 0.8305, 0.0128], ["N", 0.498, 0.3282, 0.0135], ["N", 0.6654, 0.6634, 0.0131], ["N", 0.833, 0.9987, 0.0125], ["N", 0.6653, 0.1624, 0.013], ["N", 0.8344, 0.4988, 0.0138], ["N", 0.9994, 0.8318, 0.0134], ["N", 0.999, 0.3294, 0.0128], ["Ga", 0.1663, 0.6663, 0.0531], ["Ga", 0.3332, 0.9997, 0.0528], ["Ga", 0.167, 0.1663, 0.0526], ["Ga", 0.3329, 0.4994, 0.053], ["Ga", 0.4996, 0.8332, 0.0529], ["Ga", 0.4996, 0.3326, 0.0531], ["Ga", 0.6667, 0.6661, 0.0529], ["Ga", 0.8336, 0.0004, 0.0526], ["Ga", 0.6667, 0.1659, 0.0528], ["Ga", 0.8337, 0.5002, 0.0532], ["Ga", 0.9999, 0.8333, 0.053], ["Ga", 0.9998, 0.3327, 0.0527], ["N", 0.0, 0.5, 0.0661], ["N", 0.1667, 0.8333, 0.0661], ["N", 0.0, 0.0, 0.0661], ["N", 0.1667, 0.3333, 0.0661], ["N", 0.3333, 0.6667, 0.0661], ["N", 0.3333, 0.1667, 0.0661], ["N", 0.5, 0.5, 0.0661], ["N", 0.6667, 0.8333, 0.0661], ["N", 0.5, 0.0, 0.0661], ["N", 0.6667, 0.3333, 0.0661], ["N", 0.8333, 0.6667, 0.0661], ["N", 0.8333, 0.1667, 0.0661], ["Ga", 0.0, 0.5, 0.106], ["Ga", 0.1667, 0.8333, 0.106], ["Ga", 0.0, 0.0, 0.106], ["Ga", 0.1667, 0.3333, 0.106], ["Ga", 0.3333, 0.6667, 0.106], ["Ga", 0.3333, 0.1667, 0.106], ["Ga", 0.5, 0.5, 0.106], ["Ga", 0.6667, 0.8333, 0.106], ["Ga", 0.5, 0.0, 0.106], ["Ga", 0.6667, 0.3333, 0.106], ["Ga", 0.8333, 0.6667, 0.106], ["Ga", 0.8333, 0.1667, 0.106], ["N", 0.1667, 0.6667, 0.1191], ["N", 0.3333, 1.0, 0.1191], ["N", 0.1667, 0.1667, 0.1191], ["N", 0.3333, 0.5, 0.1191], ["N", 0.5, 0.8333, 0.1191], ["N", 0.5, 0.3333, 0.1191], ["N", 0.6667, 0.6667, 0.1191], ["N", 0.8333, 1.0, 0.1191], ["N", 0.6667, 0.1667, 0.1191], ["N", 0.8333, 0.5, 0.1191], ["N", 0.0, 0.8333, 0.1191], ["N", 1.0, 0.3333, 0.1191], ["Ga", 0.1667, 0.6667, 0.159], ["Ga", 0.3333, 1.0, 0.159], ["Ga", 0.1667, 0.1667, 0.159], ["Ga", 0.3333, 0.5, 0.159], ["Ga", 0.5, 0.8333, 0.159], ["Ga", 0.5, 0.3333, 0.159], ["Ga", 0.6667, 0.6667, 0.159], ["Ga", 0.8333, 1.0, 0.159], ["Ga", 0.6667, 0.1667, 0.159], ["Ga", 0.8333, 0.5, 0.159], ["Ga", 0.0, 0.8333, 0.159], ["Ga", 1.0, 0.3333, 0.159], ["N", 0.0, 0.5, 0.172], ["N", 0.1667, 0.8333, 0.172], ["N", 0.0, 0.0, 0.172], ["N", 0.1667, 0.3333, 0.172], ["N", 0.3333, 0.6667, 0.172], ["N", 0.3333, 0.1667, 0.172], ["N", 0.5, 0.5, 0.172], ["N", 0.6667, 0.8333, 0.172], ["N", 0.5, 0.0, 0.172], ["N", 0.6667, 0.3333, 0.172], ["N", 0.8333, 0.6667, 0.172], ["N", 0.8333, 0.1667, 0.172], ["Ga", 0.0, 0.5, 0.212], ["Ga", 0.1667, 0.8333, 0.212], ["Ga", 0.0, 0.0, 0.212], ["Ga", 0.1667, 0.3333, 0.212], ["Ga", 0.3333, 0.6667, 0.212], ["Ga", 0.3333, 0.1667, 0.212], ["Ga", 0.5, 0.5, 0.212], ["Ga", 0.6667, 0.8333, 0.212], ["Ga", 0.5, 0.0, 0.212], ["Ga", 0.6667, 0.3333, 0.212], ["Ga", 0.8333, 0.6667, 0.212], ["Ga", 0.8333, 0.1667, 0.212], ["N", 0.1667, 0.6667, 0.225], ["N", 0.3333, 1.0, 0.225], ["N", 0.1667, 0.1667, 0.225], ["N", 0.3333, 0.5, 0.225], ["N", 0.5, 0.8333, 0.225], ["N", 0.5, 0.3333, 0.225], ["N", 0.6667, 0.6667, 0.225], ["N", 0.8333, 1.0, 0.225], ["N", 0.6667, 0.1667, 0.225], ["N", 0.8333, 0.5, 0.225], ["N", 0.0, 0.8333, 0.225], ["N", 1.0, 0.3333, 0.225], ["H", 0.3333, 1.0, 0.2459], ["H", 0.1667, 0.1667, 0.2459], ["H", 0.3333, 0.5, 0.2459], ["H", 0.5, 0.8333, 0.2459], ["H", 0.6667, 0.6667, 0.2459], ["H", 0.6667, 0.1667, 0.2459], ["H", 0.8333, 0.5, 0.2459], ["H", 0.0, 0.8333, 0.2459], ["H", 1.0, 0.3333, 0.2459], ["O", 0.5215, 0.8945, 0.6631], ["O", 0.7758, 0.4638, 0.7075], ["Zn", 0.4972, 0.8434, 0.6262], ["O", 0.2947, 0.2769, 0.9086], ["O", 0.4844, 0.4859, 0.9635], ["Zn", 0.9886, 0.6604, 0.9435], ["Zn", 0.7237, 0.5722, 0.79], ["Mg", 0.7635, 0.4256, 0.889], ["Zn", 0.2684, 0.7669, 0.8291], ["O", 0.8903, 0.7126, 0.8124], ["Zn", 0.8542, 0.3528, 0.7168], ["Zn", 0.7794, 0.7686, 0.8352], ["Zn", 0.6694, 0.2477, 0.7681], ["Mg", 0.4518, 0.4186, 0.7495], ["Zn", 0.1756, 0.1681, 0.6325], ["O", 0.9647, 0.8153, 0.7073], ["O", 0.4521, 0.603, 0.9114], ["Zn", 0.8276, 0.3606, 0.9419], ["O", 0.1346, 0.7086, 0.8609], ["O", 0.8104, 0.4411, 0.8486], ["Zn", 0.3484, 0.0883, 0.7403], ["O", 0.696, 0.1938, 0.6668], ["Zn", 0.0046, 0.8564, 0.63], ["O", 0.9233, 0.5349, 0.9125], ["Zn", 0.0294, 0.2241, 0.6913], ["O", 0.1783, 0.3973, 0.7925], ["Zn", 0.3283, 0.222, 0.6892], ["Mg", 0.9926, 0.1553, 0.9441], ["O", 0.6721, 0.3336, 0.9644], ["O", 0.002, 0.4947, 0.9626], ["Mg", 0.0376, 0.9849, 0.7318], ["O", 0.6718, 0.2529, 0.9133], ["O", 0.4201, 0.4091, 0.71], ["O", 0.0865, 0.7019, 0.6707], ["Zn", 0.2945, 0.4377, 0.8933], ["O", 0.1608, 0.4999, 0.6498], ["Zn", 0.157, 0.3377, 0.8295], ["Zn", 0.6668, 0.0012, 0.946], ["Zn", 0.4952, 0.6522, 0.9493], ["Zn", 0.7949, 0.0655, 0.7842], ["O", 0.7473, 0.9207, 0.8133], ["Zn", 0.8978, 0.6366, 0.6888], ["O", 0.9164, 0.0449, 0.7071], ["Zn", 0.9295, 0.0624, 0.834], ["Zn", 0.135, 0.2184, 0.7773], ["O", 0.4744, 0.5791, 0.658], ["Zn", 0.4466, 0.2442, 0.7919], ["Zn", 0.6792, 0.3511, 0.6758], ["Zn", 0.4259, 0.254, 0.8879], ["O", 0.7423, 0.7332, 0.7702], ["Zn", 0.3252, 0.8237, 0.9456], ["O", 0.3375, 0.1769, 0.6098], ["Zn", 0.3171, 0.0006, 0.6262], ["O", 0.2837, 0.7624, 0.9085], ["Zn", 0.1887, 0.0201, 0.8074], ["O", 0.1143, 0.6442, 0.8038], ["O", 0.0138, 0.0223, 0.6093], ["Zn", 0.9789, 0.9351, 0.8939], ["O", 0.1611, 0.8218, 0.9623], ["O", 0.6575, 0.8372, 0.6095], ["O", 0.3237, 0.6551, 0.9624], ["O", 0.6061, 0.9464, 0.9094], ["Zn", 0.8254, 0.5177, 0.6258], ["O", 0.1801, 0.3363, 0.6103], ["O", 0.4906, 0.3077, 0.6655], ["O", 0.4293, 0.7425, 0.8152], ["O", 0.1113, 0.9208, 0.77], ["O", 0.1089, 0.1318, 0.8164], ["O", 0.963, 0.2453, 0.8484], ["O", 0.4924, 0.9949, 0.961], ["Zn", 0.5917, 0.0912, 0.8897], ["Zn", 0.2334, 0.8842, 0.8849], ["O", 0.8323, 0.1647, 0.9606], ["Zn", 0.8338, 0.9922, 0.6254], ["Zn", 0.6757, 0.6761, 0.6315], ["O", 0.3115, 0.2359, 0.7652], ["O", 0.6111, 0.5973, 0.8246], ["Zn", 0.1272, 0.5633, 0.6854], ["O", 0.8449, 0.6734, 0.9632], ["Zn", 0.5485, 0.044, 0.6872], ["O", 0.8441, 0.6877, 0.609], ["O", 0.4943, 0.0143, 0.6112], ["O", 0.9342, 0.0886, 0.9069], ["O", 0.6589, 0.8281, 0.9626], ["Zn", 0.1587, 0.4855, 0.9455], ["O", 0.0278, 0.3842, 0.704], ["Zn", 0.1677, 0.992, 0.9451], ["O", 0.467, 0.6022, 0.7592], ["Zn", 0.6486, 0.7329, 0.7381], ["O", 0.3392, 0.1542, 0.9605], ["O", 0.5952, 0.4418, 0.8823], ["O", 0.6138, 0.4, 0.772], ["O", 0.161, 0.8219, 0.6105], ["O", 0.4745, 0.2671, 0.8301], ["Zn", 0.8363, 0.8627, 0.6879], ["O", 0.8449, 0.1725, 0.6133], ["O", 0.9529, 0.0564, 0.7641], ["O", 0.5677, 0.7782, 0.865], ["O", 0.1596, 0.3188, 0.9614], ["Mg", 0.5778, 0.5186, 0.6837], ["O", 0.7446, 0.1929, 0.7374], ["O", 0.3156, 0.6204, 0.7001], ["O", 0.6302, 0.0905, 0.8503], ["O", 0.7778, 0.7799, 0.9094], ["Zn", 0.1018, 0.5932, 0.8931], ["O", 0.2901, 0.9499, 0.8249], ["Zn", 0.626, 0.4423, 0.841], ["O", 0.3013, 0.746, 0.7612], ["O", 0.1864, 0.26, 0.6689], ["O", 0.4304, 0.9908, 0.7168], ["Zn", 0.5269, 0.182, 0.9451], ["Zn", 0.1596, 0.7817, 0.7751], ["O", 0.9985, 0.9954, 0.9613], ["Zn", 0.0005, 0.2552, 0.8863], ["Zn", 0.0225, 0.3529, 0.6265], ["Zn", 0.8238, 0.8182, 0.9471], ["Mg", 0.4517, 0.7654, 0.8961], ["Zn", 0.8004, 0.2678, 0.8336], ["Zn", 0.6698, 0.1698, 0.6284], ["Zn", 0.9749, 0.6166, 0.8323], ["Zn", 0.3041, 0.4524, 0.6836], ["Zn", 0.7979, 0.0566, 0.7335], ["Zn", 0.4805, 0.9419, 0.7514], ["O", 0.6383, 0.9095, 0.7571], ["O", 0.6679, 0.3355, 0.6109], ["Zn", 0.2471, 0.5873, 0.7884], ["Zn", 0.6212, 0.6092, 0.8981], ["Zn", 0.3368, 0.515, 0.6279], ["O", 0.3348, 0.6797, 0.6101], ["O", 0.9816, 0.499, 0.6107], ["Zn", 0.338, 0.3261, 0.9458], ["Zn", 0.4571, 0.0939, 0.8409], ["Zn", 0.4547, 0.6099, 0.8406], ["Zn", 0.3491, 0.6405, 0.7369], ["O", 0.746, 0.5533, 0.6585], ["Zn", 0.7415, 0.9167, 0.8886], ["O", 0.1115, 0.9067, 0.9104], ["Zn", 0.5933, 0.9121, 0.8359], ["Zn", 0.4993, 0.7377, 0.6815], ["O", 0.4656, 0.0949, 0.7705], ["O", 0.6486, 0.7193, 0.7007], ["O", 0.4036, 0.0724, 0.8823], ["O", 0.8367, 0.8556, 0.6496], ["Zn", 0.1482, 0.8984, 0.6865], ["Mg", 0.5835, 0.7572, 0.7876], ["Zn", 0.4993, 0.3413, 0.6271], ["O", 0.5128, 0.508, 0.6096], ["Zn", 0.9229, 0.8666, 0.7823], ["O", 0.7731, 0.2144, 0.7965], ["O", 0.218, 0.0648, 0.7124], ["O", 0.8795, 0.917, 0.8608], ["Zn", 0.1527, 0.6602, 0.6313], ["O", 0.181, 0.9968, 0.6518], ["O", 0.116, 0.4289, 0.9066], ["O", 0.29, 0.4616, 0.8552]]}, "definitions": "The barrier for holes is the channel's valence edge less the insulator's, and that for electrons is the insulator's conduction edge less the channel's. By our own rule, the glass's valence edge passes over one filled level for every 20 anions, which in oxides usually puts it 0.2 to 0.7 eV under the highest, and with nitrogen can put it further. Its conduction edge passes over up to as many empty levels that are spread over fewer than ten atoms.", "run_times": ["r²SCAN and HSE06 on the channel's crystal (4 atoms): 11 s on 16 vCPUs (Intel Xeon).", "melt, quench and vibrations of the glass with PET-MAD, 6 runs (140 atoms): 2,231 to 3,985 s each on 4 vCPUs (AMD EPYC).", "r²SCAN relaxation of the glass in the DFT code, 6 runs (140 atoms): 378 to 1,699 s each on 16 vCPUs (Intel Xeon).", "levels of the glass in the DFT code, once with HSE06 and twice with dielectric-dependent PBE0, 6 runs (140 atoms): 658 to 1,449 s each on 16 vCPUs (Intel Xeon).", "melt and quench of the insulator on the channel with PET-MAD, 10 runs (323 atoms): 1,175 to 2,957 s each on 16 vCPUs (AMD EPYC, Intel Xeon).", "r²SCAN relaxation of the stack in the DFT code, 10 runs (413 atoms): 501 to 1,701 s each on 16 vCPUs (Intel Xeon)."]}